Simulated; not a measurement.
{"formula": "BaRh3GeB", "space_group": "Cmcm", "property": "plasma frequency and Fermi velocity", "method": {"name": "r²SCAN", "program": "The DFT code and BoltzTraP2 26.3.1", "known_error": "In our tests on 28 metals, its plasma frequencies missed the measured ones by 13% in the median and were mostly too high, most of all in the magnets Fe and FeSn, at 1.7 and 2.6 times the measured."}, "notes": ["BoltzTraP2 interpolated the bands from 2951 irreducible k-points. The sums over the Fermi surface are at 300 K, without spin–orbit coupling. The plasma frequency is Drude's, unscreened. All electrons are taken to have one mean free path λ, which isn't calculated. Correlations that make electrons heavier are left out."], "structure": {"cell": {"a": 5.901, "b": 12.459, "c": 5.839}, "sites": [["Ba", "4c", 0, 0.25, 0.25], ["Rh", "4c", 0, 0.6963, 0.25], ["Rh", "8e", 0.2595, 0, 0], ["Ge", "4c", 0, 0.8945, 0.25], ["B", "4c", 0, 0.5344, 0.25]], "relaxed_in": "r²SCAN", "starting_structure": "a calculated one from the Alexandria database"}, "values": {"plasma_frequency_eV": 2.03, "rms_fermi_velocity_1e5_m_per_s": 2.92, "resistivity_times_mean_free_path_1e-16_ohm_m2": 38.8, "lowest_plasma_frequency_eV": 1.71, "highest_plasma_frequency_eV": 2.23, "resistivity_times_mean_free_path_along_best_axis_1e-16_ohm_m2": 34.6, "resistivity_times_mean_free_path_along_worst_axis_1e-16_ohm_m2": 48.7}, "ground_state": {"method": "r²SCAN", "program": "dft", "energy_above_hull_meV_per_atom": 84, "magnetic_order": "none"}, "notes_on_the_results": {"notes": ["The plasma frequency is 2.23 eV along c, 2.11 along a and 1.71 along b, with a root mean square of 2.03. On their own k-mesh, these sums have 0.33 states per eV and atom at the Fermi level.", "The resistivity times λ is 34.6 × 10⁻¹⁶ Ω m² along c, 35.9 along a and 48.7 along b, with a harmonic mean of 38.8."]}, "run_times": {"this_property": ["r²SCAN single point with band energies, 11 runs (12 atoms, 200 k-points): from 8 s (bands at 69 k-points) to 33 s (bands at 1,128 k-points) on 16 vCPUs, summing to 3.5 min.", "BoltzTraP2, band interpolation and Boltzmann transport, 5 runs (12 atoms): from 2 s (4 bands, 69 irreducible k-points) to 43 s (5 bands, 2,951 irreducible k-points) on 4 vCPUs (Intel Xeon), summing to 56 s.", "Together these used 60 vCPU-minutes."]}}